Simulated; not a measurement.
{"material": "GaN with Mg on 12.5% of the cation sites and Zr on 12.5% of the cation sites, stress-free", "series": ["GaN with 6 Mg on cation sites and 6 X on cation sites, in a cell of 48 formula units, stress-free: the element X changes", "GaN with n Mg on cation sites and n Zr on cation sites, in a cell of 48 formula units, stress-free: the number n changes", "GaN with 6 X on cation sites and 6 Zr on cation sites, in a cell of 48 formula units, stress-free: the element X changes"], "method": "Plane-wave PAW DFT in our DFT code, with static nuclei, in a neutral periodic cell of 48 formula units, Ga36Mg6Zr6N48. Structures were searched with the learned potential PET-MAD, which also proposed the steps, and relaxed on r²SCAN+rVV10's forces at the k-point (¼, ¼, ¼). Values in r²SCAN, PBEsol and LDA are each relaxed again in that functional, on its own lattice, and HSE06's are single points on the r²SCAN+rVV10 structures. Energies, gaps and charges are taken on four k-points that include Γ, after a search for lower electronic states, which also tries spin in the main method, and in the others if the gap is narrow. A gap is between the last filled and the first empty level there, a defect's included. The smooth cutoff is centred at 570 eV, or 510 eV in HSE06. The cell's size and c/a are free, and it keeps its hexagonal or cubic shape. The cations are in one fixed quasi-random arrangement. Coordinations are Hoppe's effective ones, with their weighted bond lengths. The layered structure is the wurtzite's own cell, relaxed with each column's mean buckling held at zero, so it needn't be a minimum. Rock salt and zinc blende have a quasi-random arrangement of their own. Two cells' levels are lined up by the mean electrostatic potential at their N atoms. There is no vibrational, surface or interface energy.", "known_errors": ["The checks against measurements give mean differences, for r²SCAN+rVV10 unless another method is named. Our marks were set beforehand. A value's is in brackets, and changes between compositions or stresses have to be within 50% of their size, with 80% going the right way.", "The lattice constant a, against AlScN and GaScN films: 0.8% off on 13 values (mark 1%); the changes are 31% off; 9 of 9 go the right way. This met our marks.", "The ratio c/a, against AlScN, AlBN, GaScN and ZnMgO films: 0.9% off on 20 values (mark 1.5%); the changes are 33% off; 12 of 12 go the right way. This met our marks.", "The HSE06 gap, against AlScN, AlBN, AlYN and ZnMgO films: 12% off on 13 values (mark 10%); the changes are 39% off; 7 of 8 go the right way. This missed our marks.", "The dopant's share past which rock salt is lower than wurtzite, against where it first appears in films: 33% off on 4 values (mark 25%). This missed our marks. It's 49% against 35 to 40% in AlScN, 37% against 58% in ZnMgO, and 19% against 30% in AlCrN.", "Other dopants weren't checked, nor the effects of vacancies or strain.", "VASP's r²SCAN+rVV10 differs by 1% on 7 energies (of 339 meV per formula unit on average).", "In undoped crystals, on 33 energies (of 350 meV per formula unit on average), the differences from the RPA are 3% for r²SCAN+rVV10, 5% for r²SCAN, 9% for PBEsol, 6% for LDA and 4% for HSE06.", "A doped cell's stress-free phases are searched twice, the second time harder. So a lower form may remain.", "Another quasi-random arrangement of the dopants changed 36 energies between phases by 5% on average, and 27 meV per formula unit at most."], "energy_over_the_wurtzite_phase_meV_per_formula_unit": {"layered hexagonal (held flat)": {"r²SCAN+rVV10": 274.4, "r²SCAN": 283.1, "PBEsol": 255.6, "LDA": 262.6, "HSE06": 277.5, "methods_agree_on_the_sign": "yes"}, "rock salt": {"r²SCAN+rVV10": 498.9, "r²SCAN": 553.0, "PBEsol": 467.9, "LDA": 469.8, "HSE06": 554.3, "methods_agree_on_the_sign": "yes"}, "zinc blende": {"r²SCAN+rVV10": 19.6, "r²SCAN": 19.6, "PBEsol": 16.4, "LDA": 15.8, "HSE06": 24.5, "methods_agree_on_the_sign": "yes"}}, "lowest_of_these": {"r²SCAN+rVV10": "wurtzite", "r²SCAN": "wurtzite", "PBEsol": "wurtzite", "LDA": "wurtzite", "HSE06": "wurtzite"}, "changes": {"from": "GaN, stress-free", "the layered hexagonal (held flat) phase's energy over the wurtzite phase's, in meV per formula unit": {"r²SCAN+rVV10": -215.8, "r²SCAN": -212.3, "PBEsol": -212.5, "LDA": -224.4, "HSE06": -212.2, "methods_agree_on_the_sign": "yes"}, "the rock salt phase's energy over the wurtzite phase's, in meV per formula unit": {"r²SCAN+rVV10": -392.4, "r²SCAN": -394.1, "PBEsol": -392.6, "LDA": -410.8, "HSE06": -400.8, "methods_agree_on_the_sign": "yes"}, "the zinc blende phase's energy over the wurtzite phase's, in meV per formula unit": {"r²SCAN+rVV10": 5.9, "r²SCAN": 5.6, "PBEsol": 4.8, "LDA": 5.0, "HSE06": 5.6, "methods_agree_on_the_sign": "yes"}, "the wurtzite phase's gap, in eV": {"r²SCAN+rVV10": -0.31, "r²SCAN": -0.29, "PBEsol": -0.27, "LDA": -0.35, "HSE06": -0.38, "methods_agree_on_the_sign": "yes"}, "the wurtzite phase's last filled and first empty levels, in eV": {"HSE06": [0.09, -0.29]}}, "phases": {"wurtzite": {"search": "PET-MAD relaxed 51 starts, of which 51 kept this phase, and r²SCAN+rVV10 refined 2.", "r²SCAN+rVV10": {"a_A": 3.262, "c_A": 5.195, "c_over_a": 1.592, "mean_u": 0.3832, "least_and_most_buckling_of_a_column_A": [0.44, 0.68], "volume_per_cation_site_A3": 23.94, "by_element": {"Ga": {"coordination": 3.9, "bond_A": 1.953, "bader_charge_e": 1.65}, "Zr": {"coordination": 3.9, "bond_A": 2.06, "bader_charge_e": 2.29}, "Mg": {"coordination": 4.0, "bond_A": 2.06, "bader_charge_e": 1.7}, "N": {"coordination": 3.9, "bond_A": 1.976, "bader_charge_e": -1.74}}}, "r²SCAN": {"a_A": 3.269, "c_A": 5.209}, "PBEsol": {"a_A": 3.266, "c_A": 5.202}, "LDA": {"a_A": 3.237, "c_A": 5.153}, "gap_eV": {"r²SCAN+rVV10": 2.06, "r²SCAN": 2.07, "PBEsol": 1.62, "LDA": 1.78, "HSE06": 2.88}}, "layered hexagonal (held flat)": {"r²SCAN+rVV10": {"a_A": 3.395, "c_A": 4.637, "c_over_a": 1.366, "mean_u": 0.5, "least_and_most_buckling_of_a_column_A": [0.0, 0.0], "volume_per_cation_site_A3": 23.14, "by_element": {"Ga": {"coordination": 3.7, "bond_A": 1.968, "bader_charge_e": 1.68}, "Zr": {"coordination": 4.4, "bond_A": 2.098, "bader_charge_e": 2.32}, "Mg": {"coordination": 4.3, "bond_A": 2.102, "bader_charge_e": 1.71}, "N": {"coordination": 3.8, "bond_A": 1.996, "bader_charge_e": -1.77}}}, "r²SCAN": {"a_A": 3.397, "c_A": 4.669}, "PBEsol": {"a_A": 3.401, "c_A": 4.64}, "LDA": {"a_A": 3.372, "c_A": 4.593}, "gap_eV": {"r²SCAN+rVV10": 1.75, "r²SCAN": 1.73, "PBEsol": 1.31, "LDA": 1.51, "HSE06": 2.51}, "last_filled_and_first_empty_levels'_shifts_from_the_wurtzite_phase_eV": {"HSE06": [0.44, 0.07]}}, "rock salt": {"search": "PET-MAD relaxed 51 starts, of which 51 kept this phase, and r²SCAN+rVV10 refined 2.", "r²SCAN+rVV10": {"a_A": 4.288, "volume_per_cation_site_A3": 19.72, "by_element": {"Ga": {"coordination": 5.9, "bond_A": 2.119, "bader_charge_e": 1.72}, "Zr": {"coordination": 5.9, "bond_A": 2.186, "bader_charge_e": 2.39}, "Mg": {"coordination": 5.9, "bond_A": 2.194, "bader_charge_e": 1.72}, "N": {"coordination": 5.9, "bond_A": 2.136, "bader_charge_e": -1.8}}}, "r²SCAN": {"a_A": 4.298}, "PBEsol": {"a_A": 4.294}, "LDA": {"a_A": 4.257}, "gap_eV": {"r²SCAN+rVV10": 2.05, "r²SCAN": 2.03, "PBEsol": 1.5, "LDA": 1.56, "HSE06": 2.78}, "last_filled_and_first_empty_levels'_shifts_from_the_wurtzite_phase_eV": {"HSE06": [-0.05, -0.16]}}, "zinc blende": {"search": "PET-MAD relaxed 51 starts, of which 51 kept this phase, and r²SCAN+rVV10 refined 2.", "r²SCAN+rVV10": {"a_A": 4.577, "volume_per_cation_site_A3": 23.97, "by_element": {"Ga": {"coordination": 4.0, "bond_A": 1.955, "bader_charge_e": 1.63}, "Zr": {"coordination": 4.0, "bond_A": 2.057, "bader_charge_e": 2.27}, "Mg": {"coordination": 4.0, "bond_A": 2.056, "bader_charge_e": 1.69}, "N": {"coordination": 3.9, "bond_A": 1.977, "bader_charge_e": -1.72}}}, "r²SCAN": {"a_A": 4.587}, "PBEsol": {"a_A": 4.583}, "LDA": {"a_A": 4.541}, "gap_eV": {"r²SCAN+rVV10": 2.16, "r²SCAN": 2.16, "PBEsol": 1.69, "LDA": 1.88, "HSE06": 2.98}, "last_filled_and_first_empty_levels'_shifts_from_the_wurtzite_phase_eV": {"HSE06": [-0.21, -0.11]}}}, "r²SCAN+rVV10_structure_of_the_wurtzite_phase": {"cell_A": [[9.787, 0.0, 0.0], [0.0, 11.302, 0.0], [0.0, 0.0, 10.389]], "fractional_positions": {"Ga": "0.9965 0.0038 0.9982; 0.1638 0.2485 0.9994; 0.0024 0.1620 0.2521; 0.1640 0.4090 0.2500; 0.9985 0.9990 0.5025; 0.1623 0.2459 0.5046; 0.0001 0.1675 0.7492; 0.1627 0.4126 0.7507; 0.9994 0.4974 0.9957; 0.0013 0.6714 0.2569; 0.1643 0.9258 0.2567; 0.9962 0.4995 0.5065; 0.1604 0.7578 0.5117; 0.9933 0.6647 0.7447; 0.1675 0.9237 0.7456; 0.3306 0.1665 0.2572; 0.5011 0.4059 0.2559; 0.5038 0.2431 0.5102; 0.3319 0.4952 0.9999; 0.5042 0.7560 0.9899; 0.5013 0.9292 0.2551; 0.5050 0.7587 0.5089; 0.4975 0.9165 0.7512; 0.8352 0.2440 0.9949; 0.6674 0.1580 0.2562; 0.6689 0.9966 0.5035; 0.8340 0.2443 0.5057; 0.6696 0.1628 0.7455; 0.8331 0.4146 0.7517; 0.6659 0.5025 0.9915; 0.8330 0.7539 0.9947; 0.8356 0.9244 0.2526; 0.6727 0.4994 0.5111; 0.8361 0.7539 0.5048; 0.6705 0.6694 0.7491; 0.8360 0.9182 0.7513", "Zr": "0.1568 0.7553 0.9819; 0.5021 0.2489 0.9921; 0.3298 0.6711 0.2375; 0.3307 0.4963 0.4976; 0.8365 0.4112 0.2453; 0.6701 0.6730 0.2476", "Mg": "0.3339 0.0022 0.9980; 0.3340 0.0003 0.4984; 0.3311 0.1628 0.7438; 0.5026 0.4163 0.7459; 0.3366 0.6667 0.7505; 0.6698 0.9939 0.9959", "N": "0.0001 0.0021 0.1887; 0.1626 0.2484 0.1901; 0.9978 0.1645 0.4392; 0.1516 0.4128 0.4367; 0.9981 0.0034 0.6891; 0.1557 0.2535 0.6884; 0.9997 0.1684 0.9392; 0.1644 0.4172 0.9423; 0.0089 0.5069 0.1876; 0.1549 0.7592 0.1871; 0.9993 0.6646 0.4439; 0.1552 0.9134 0.4405; 0.9976 0.4989 0.6928; 0.1565 0.7522 0.7007; 0.9846 0.6572 0.9349; 0.1570 0.9258 0.9356; 0.3315 0.0024 0.2019; 0.5033 0.2450 0.1973; 0.3324 0.1805 0.4421; 0.5146 0.4135 0.4428; 0.3336 0.9899 0.6921; 0.5101 0.2449 0.6930; 0.3258 0.1753 0.9437; 0.4997 0.4266 0.9460; 0.3341 0.4884 0.1993; 0.5014 0.7624 0.1859; 0.3315 0.6768 0.4400; 0.5112 0.9135 0.4389; 0.3225 0.4953 0.6874; 0.5101 0.7498 0.6912; 0.3372 0.6628 0.9634; 0.4994 0.9110 0.9358; 0.6693 0.9991 0.1953; 0.8338 0.2388 0.1877; 0.6700 0.1641 0.4430; 0.8338 0.4143 0.4436; 0.6707 0.9971 0.6906; 0.8350 0.2506 0.6915; 0.6776 0.1660 0.9332; 0.8324 0.4140 0.9471; 0.6592 0.4971 0.1871; 0.8447 0.7565 0.1877; 0.6703 0.6648 0.4448; 0.8349 0.9154 0.4405; 0.6780 0.5056 0.6944; 0.8342 0.7524 0.6902; 0.6694 0.6675 0.9447; 0.8444 0.9119 0.9371"}}, "run_times": ["one phase's search with PET-MAD, and its r²SCAN+rVV10 relaxations in our DFT code, 6 runs (96 atoms): 80 to 238 s each on 8 vCPUs (AMD EPYC).", "one route's r²SCAN+rVV10 relaxations and elastic bands in our DFT code, with starts and steps from PET-MAD (96 atoms): 738 s on 8 vCPUs (AMD EPYC).", "r²SCAN+rVV10 single points in our DFT code, with a search for lower electronic states and Bader charges (96 atoms): 461 s on 16 vCPUs (AMD EPYC).", "the phases, bands and saddle relaxed again in r²SCAN, in our DFT code, with steps from PET-MAD (96 atoms): 1,090 s on 8 vCPUs (Intel Xeon).", "r²SCAN single points in our DFT code, with a search for lower electronic states (96 atoms): 164 s on 16 vCPUs (AMD EPYC).", "the phases, bands and saddle relaxed again in PBEsol, in our DFT code, with steps from PET-MAD (96 atoms): 399 s on 8 vCPUs (AMD EPYC).", "PBEsol single points in our DFT code, with a search for lower electronic states (96 atoms): 59 s on 16 vCPUs (AMD EPYC).", "the phases, bands and saddle relaxed again in LDA, in our DFT code, with steps from PET-MAD (96 atoms): 322 s on 8 vCPUs (AMD EPYC).", "LDA single points in our DFT code, with a search for lower electronic states (96 atoms): 197 s on 16 vCPUs (Intel Xeon).", "HSE06 single points in our DFT code, with a search for lower electronic states (96 atoms): 3,007 s on 16 vCPUs (Intel Xeon)."]}